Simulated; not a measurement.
{"formula": "Tl2CoCr2Se6", "space_group": "C2/m", "property": "electric field gradients and quadrupole couplings", "method": {"name": "r²SCAN", "program": "dft", "known_error": "In our tests on 74 crystals, none a known magnet or with a U, 83 quadrupole couplings lay typically 10% from the measured ones, but small ones can be far off, and in four salts with nearly degenerate d orbitals Fe's Mössbauer splittings were mostly 1.6 to 3 times too large."}, "notes": ["The gradients are for atoms at rest. Vzz is the tensor's principal value of largest size. A coupling is the size of eQVzz/h, for the isotope's tabulated quadrupole moment Q (Stone, IAEA, INDC(NDS)-0833, 2021). A site's number counts its element's sites in the structure's order.", "Spin–orbit coupling is left out, which can move the gradients at and beside Tl. In our tests it moved some heavy elements' by next to nothing, and Bi's in Bi₂Se₃ by over half.", "We haven't compared a gradient at Tl with measurement, so the known error doesn't cover it.", "The gradients are those of the magnetic state, whose order, uneven filling of the orbitals or slight distortion can give a site a gradient or an asymmetry that the structure's symmetry forbids. Where it makes a site's atoms differ, the largest is given. An NQR line leaves out the hyperfine field of that order, which would split it.", "The remaining notes are on the crystal's structure and ground state.", "Without a U, r²SCAN can turn an insulating sulfide or selenide with moments into a metal, as r²SCAN did GaV₄S₈ in our tests, though most such metals had no gap in HSE06 either.", "r²SCAN can give a metal moments that are too large, or that the real one lacks, and can choose the wrong order."], "caution": "Some of these results are doubtful; see the notes after them.", "structure": {"cell": {"a": 6.345, "b": 11.007, "c": 7.8, "beta": 107.15}, "sites": [["Tl", "4g", 0, 0.1693, 0], ["Co", "2c", 0, 0, 0.5], ["Cr", "4h", 0, 0.3291, 0.5], ["Se", "4i", 0.2572, 0, 0.3249], ["Se", "8j", 0.2259, 0.1593, 0.6791]], "relaxed_in": "r²SCAN", "starting_structure": "a calculated one from the Alexandria database"}, "values": {"sites": {"Tl": {"Vzz_1e21_V_per_m2": -13.1, "asymmetry": 0.42}, "Co": {"Vzz_1e21_V_per_m2": 1.18, "asymmetry": 0.1, "Vzz_axis": "at 72° to its shortest bond (to Se)", "isotope": "59Co", "quadrupole_coupling_size_MHz": 11.9, "highest_NQR_line_MHz": 2.56}, "Cr": {"Vzz_1e21_V_per_m2": 1.2, "asymmetry": 0.27, "isotope": "53Cr", "quadrupole_coupling_size_MHz": 4.37, "highest_NQR_line_MHz": 2.21}, "Se1": {"Vzz_1e21_V_per_m2": 4.83, "asymmetry": 0.99}, "Se2": {"Vzz_1e21_V_per_m2": 9.72, "asymmetry": 0.61}}}, "ground_state": {"method": "r²SCAN", "program": "dft", "energy_above_hull_meV_per_atom": 41, "magnetic_order": "ferromagnetic"}, "notes_on_the_results": {"notes": ["By Löwdin's projections, Co's d orbitals hold 7.78 electrons, and dxy + dx²−y² − (dxz + dyz)/2 − dz² is +0.02, with z along the axis of Vzz. These counts move charge from anions to cations, so they compare only between sites with like neighbours, and to about 0.03 electron. A positive imbalance makes Vzz more positive, but uneven p orbitals, which aren't counted, often outweigh it.", "At Tl, Cr, Se1 and Se2, a coarser mesh of k-points may change the gradient by up to a quarter, or by 0.04 × 10²¹ V/m² where it is small.", "Where the asymmetry is near 1, Vzz's sign and axis say little."]}, "run_times": {"this_property": ["r²SCAN single point with electric field gradients, 2 runs (11 atoms, spin-polarised): 2.0 min (384 k-points) and 3.3 min (800 k-points) on 16 vCPUs (Intel Xeon).", "r²SCAN single point (11 atoms, 384 k-points, spin-polarised): 95 s on 16 vCPUs (Intel Xeon).", "Together these used 1.8 vCPU-hours."]}}